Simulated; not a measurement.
{"formula": "Zr0.925Si0.075O2", "space_group": "P2_1/c", "property": "random alloy", "of": {"alloy": "Zr1-xSixO2", "x": 0.075}, "method": {"name": "r²SCAN on a special quasirandom cell of 120 atoms, at 0 K and without the entropy of mixing; the gap is HSE06's without spin–orbit coupling, self-consistent on one k-point, plus what a dense mesh adds in the end members, and with degenerate band edges averaged", "program": "Our DFT code, and icet 4.0 for the arrangement"}, "notes": ["In our tests two codes' mixing energies differed by up to 1.3 meV per atom, which here would be 0.06 eV in the interaction parameter.", "The cell holds only 3 Si atoms, so it is a rough stand-in for a random alloy.", "The distances are means over each shared site's 7 nearest atoms.", "Our list of phases has no other structure of this formula, so none was compared.", "Coordinates of k are in the reciprocal axes of the conventional cell."], "caution": "Some of these results are doubtful; see the notes after them.", "structure": {"cell": {"a": 5.116, "b": 5.13, "c": 5.378, "beta": 98.63}, "sites": [[{"Zr": 0.925, "Si": 0.075}, "4e", 0.2301, 0.0411, 0.2871], ["O", "4e", 0.0468, 0.7465, 0.5463], ["O", "4e", 0.444, 0.1964, 0.6271]], "relaxed_in": "r²SCAN", "starting_structure": "one between the relaxed ZrO2 and SiO2, both begun in the structure of ZrO2, which is a measured one from the Crystallography Open Database"}, "values": {"band_gap_eV": 5.37, "band_gap_with_spin_orbit_eV": 5.37, "gap_type": null, "bowing_at_this_x_eV": null, "end_members_gaps_in_this_structure_eV": {"ZrO2": 5.21}, "mixing_energy_meV_per_atom": 38.5, "interaction_parameter_eV_per_shared_site": 1.663, "formation_energy_eV_per_atom": -3.634, "density_g_per_cm3": 5.64, "volume_Å3_per_atom": 11.63, "volume_above_vegards_law_percent": 1.4, "mean_nearest_neighbour_distances_Å": {"Zr–O": 2.17, "Si–O": 2.06}}, "ground_state": {"method": "r²SCAN", "program": "our DFT code", "energy_above_hull_meV_per_atom": 60}, "repeats": [{"of": "a random alloy's supercell", "report": ["Where the record gives no value, any figure that this repeat has for it isn't a value either.", "VASP and our DFT code each calculated the alloy's cell and its end members' again in r²SCAN, with the atoms held. The cell had fewer k-points than for its values, whose error the two codes share.", "VASP's mixing energy is 0.3 meV per atom lower, and its forces on the cell differ by up to 0.02 eV/Å.", "On those k-points the cell's gap is 4.27 eV in VASP, and 4.28 in our DFT code. HSE06 wasn't repeated."], "run_times": {"this_calculation": ["Our DFT code, r²SCAN single point with band energies (120 atoms, 1 k-point, bands at 2 k-points): 20 s on 16 vCPUs (AMD EPYC).", "Our DFT code, r²SCAN single point with band energies, 2 runs (12 atoms, bands at 2 k-points): 10 s (420 k-points) and 14 s (280 k-points) on 4 vCPUs (AMD EPYC)."]}}], "notes_on_the_results": {"notes": ["The valence top has only 29% of its weight at Γ, unlike an end member's, so the gap counts as neither direct nor indirect. It may be narrower in a larger cell.", "The bowing has no value, since the end members' structures differ too much. Taken as they stand, the gaps would give 2.81 eV.", "That figure is of the gap from Γ to zone-boundary point k = (0.5, 0, 0), which is 5.21 eV in ZrO2 and 10.01 in SiO2.", "In the form that it relaxes to, SiO2 has a gap of 7.86 eV.", "SiO2 relaxes far from this structure, into space group Pbcn, and the mixing energy and Vegard's law are taken from that form.", "Among measured and predicted phases the hull is of ZrO2 (P2_1/c) and ZrSiO4 (I4_1/amd), and lies 22 meV per atom below those end members.", "The structure is the supercell's average, in ZrO2's symmetry, and the atoms lie up to 0.61 Å from its sites. A learned potential took the relaxation's first steps, and DFT finished it.", "The formation energy is relative to diamond Si, ω-Zr (lower in r²SCAN than its usual form) and O₂ molecules."], "on_the_method": {"known_error": "In our tests on crystals other than halides to which it gave 4 to 6 eV, HSE06 missed 14 measured band gaps by 0.4 eV on average, nearly always too narrow, and 28 edges of absorption by as much, either way."}}, "run_times": {"this_property": ["Our DFT code, r²SCAN single point, 7 runs (12 atoms): from 6 s (80 k-points) to 20 s (280 k-points) on 4 vCPUs, summing to 67 s.", "Our DFT code, r²SCAN relaxation, 5 runs (12 atoms): from 5 s (72 k-points, 2 steps) to 11 s (72 k-points, 5 steps) on 4 vCPUs, summing to 42 s.", "Our DFT code, r²SCAN relaxation (120 atoms, 2×2×2 k-mesh, 6 steps): 86 s on 16 vCPUs (AMD EPYC).", "Our DFT code, r²SCAN single point with band energies, 2 runs: 6 s (12 atoms, 72 k-points, bands at 148 k-points) and 19 s (120 atoms, 1 k-point, bands at 3 k-points) on 16 vCPUs.", "Our DFT code, r²SCAN single point with band energies, 6 runs (12 atoms): from 5 s (72 k-points, bands at 31 k-points) to 10 s (72 k-points, bands at 10 k-points) on 4 vCPUs, summing to 38 s.", "The learned potential PET-MAD, first guess at the structure, which DFT may not use (12 atoms): 15 s on 4 vCPUs (Intel Xeon).", "The learned potential PET-MAD, relaxations of the shaken end members, with the choice of their supercell (120 atoms): 41 s on 4 vCPUs (Intel Xeon).", "Our DFT code, HSE06 single point with band energies, 4 runs (12 atoms, bands at 4 k-points): from 7 s (40 k-points) to 18 s (10 k-points) on 16 vCPUs (AMD EPYC), summing to 41 s.", "icet and the learned potential PET-MAD, search for a special quasirandom structure, and its relaxation to start DFT from (120 atoms): 97 s on 4 vCPUs (Intel Xeon).", "Our DFT code, r²SCAN+SOC single point with band energies, 2 runs (12 atoms, 10 k-points, bands at 4 k-points): 7 to 9 s each on 4 vCPUs (AMD EPYC).", "Our DFT code, HSE06 single point with unfolded bands (120 atoms, 1 k-point, bands at 3 k-points): 19 min on 16 vCPUs (AMD EPYC).", "Together these used 6.1 vCPU-hours.", "Its runs, timed or not, include those on its pure end members."]}}